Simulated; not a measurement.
{"formula": "ErOF", "space_group": "R-3m", "property": "Seebeck coefficient against doping and temperature", "of": {"carriers": "holes"}, "method": {"name": "Boltzmann equation at a constant relaxation time, on r²SCAN's bands with spin–orbit coupling", "program": "VASP 6.6.1 and BoltzTraP2 26.3.1", "known_error": "In our only tests with gaps over 1 eV in r²SCAN, on three oxides and TiCoSb, whose gaps reach 2.2 eV, it fell short of all 14 measured coefficients, typically by a third."}, "notes": ["The bands are VASP's, with its own PAW files, since our DFT code can't give spin–orbit coupling with the PAW files that we made to hold 4f in the core. So their gap without the coupling can differ from the ground state's.", "BoltzTraP2 interpolated the bands from 113 k-points that symmetry leaves distinct, and misses further points near the edges by about 1 meV.", "Each mass is that of one parabolic band with as many holes and the same conductivity or Seebeck coefficient.", "While one sign of carrier conducts, the coefficient depends on how the relaxation time changes with energy, and not on its length. The second set of values has scattering in proportion to the density of states, which in doped crystals missed measurements by more, nearly always falling short, and sometimes had the wrong sign.", "Doping only moves the Fermi level in the static crystal's bands, which is crude at 10²¹ per cm³. Phonon drag and polarons are left out, and whether the crystal can be so doped or so heated isn't calculated.", "The remaining notes are on the crystal's structure and ground state.", "Er is calculated as trivalent, with its 4f electrons held in the core, so their moment and levels are left out. Its PAW file is pslibrary's, regenerated with an added f projector that was set by agreement with VASP.", "The gap in r²SCAN is usually too narrow, but the 4f levels that are left out, above all Pr's and Tb's, can really lie inside a wide gap, and make the real one narrower still."], "caution": "Some of these results are doubtful; see the notes after them.", "structure": {"cell": {"a": 3.745, "c": 18.623}, "sites": [["Er", "6c", 0, 0, 0.2416], ["O", "6c", 0, 0, 0.1212], ["F", "6c", 0, 0, 0.3695]], "relaxed_in": "r²SCAN", "starting_structure": "a calculated one from the Materials Project"}, "values": {"net_doping_per_cm3": [1e+18, 1e+19, 1e+20, 1e+21], "seebeck_coefficient_microvolt_per_K": {"300 K": [725, 527, 328, 133], "600 K": [783, 585, 386, 189], "900 K": [819, 620, 422, 224]}, "seebeck_coefficient_with_scattering_by_density_of_states_microvolt_per_K": {"300 K": [717, 518, 320, 125], "600 K": [766, 567, 369, 168], "900 K": [792, 594, 395, 195]}, "seebeck_coefficient_by_axis_microvolt_per_K": {"a": {"300 K": [725, 527, 328, 133], "600 K": [782, 583, 385, 187], "900 K": [815, 617, 418, 220]}, "c": {"300 K": [750, 554, 357, 177], "600 K": [959, 761, 564, 374], "900 K": [985, 787, 588, 385]}}, "conductivity_over_relaxation_time_1e18_per_ohm_m_s": {"300 K": [0.01, 0.1, 1.0, 9.7], "600 K": [0.009, 0.09, 0.9, 8.6], "900 K": [0.0074, 0.074, 0.74, 7.0]}, "conductivity_over_relaxation_time_by_axis_1e18_per_ohm_m_s": {"a": {"300 K": [0.015, 0.15, 1.5, 15], "600 K": [0.013, 0.13, 1.3, 13], "900 K": [0.011, 0.11, 1.1, 10]}, "c": {"300 K": [0.00012, 0.0012, 0.012, 0.13], "600 K": [0.00025, 0.0025, 0.025, 0.3], "900 K": [0.00047, 0.0047, 0.047, 0.53]}}, "fermi_level_below_the_valence_band_top_eV": {"300 K": [-0.17, -0.11, -0.05, 0.03], "600 K": [-0.37, -0.25, -0.13, 0.0], "900 K": [-0.6, -0.42, -0.24, -0.05]}, "conductivity_mass_in_electron_masses": {"300 K": [2.8, 2.8, 2.8, 2.9], "600 K": [3.1, 3.1, 3.1, 3.3], "900 K": [3.8, 3.8, 3.8, 4.0]}, "seebeck_mass_in_electron_masses": {"300 K": [6.0, 6.0, 5.9, 5.2], "600 K": [4.7, 4.7, 4.7, 4.4], "900 K": [4.1, 4.1, 4.1, 3.9]}, "highest_power_factor_over_relaxation_time_1e10_W_per_m_K2_s": {"300 K": 18, "600 K": 31, "900 K": 35}, "doping_at_that_power_factor_per_cm3": {"300 K": 6e+20, "600 K": 1e+21, "900 K": 1e+21}, "seebeck_coefficient_at_that_power_factor_microvolt_per_K": {"300 K": 171, "600 K": 189, "900 K": 224}, "gap_of_these_bands_eV": 5.71}, "ground_state": {"method": "r²SCAN", "program": "our DFT code", "energy_above_hull_meV_per_atom": 0, "magnetic_order_without_4f_moments": "none"}, "notes_on_the_results": {"notes": ["The bands have a gap of 5.71 eV, against a gap of 5.74 eV without spin–orbit coupling. The 4f electrons of Er are held in the core. That leaves out their moments, which would scatter the carriers, and their levels, which may lie in the gap and trap them.", "Within 0.3 eV of their top, the valence bands have maxima at a point near k = (0.33, 0.32, 0.11) (2 valleys) and at Γ (one valley, 0.20 eV lower). Here k is in the reciprocal axes of the conventional cell. Valleys with a barrier of under 15 meV between them count as one.", "The values without an axis are for grains of all orientations side by side. It can conduct under 5% as well along c as it does at best, so the coefficient there is of little use.", "The highest power factor is sought among the dopings of 10¹⁷ to 10²¹ per cm³ that give the coefficient the carriers' own sign, and leave the Fermi level within 0.5 eV of the gap. At 600 and 900 K it is still rising at one of those limits."]}, "run_times": {"this_property": ["VASP, r²SCAN single point, 2 runs (6 atoms): 30 s (64 k-points, light settings) and 30 s (256 k-points) on 4 vCPUs.", "VASP, r²SCAN single point with band energies (6 atoms, 108 k-points, bands at 110 k-points): 1.8 min on 4 vCPUs (AMD EPYC).", "VASP, r²SCAN+SOC single point with band energies, 2 runs (6 atoms, 108 k-points): 8.6 min (bands at 79 k-points) and 10 min (bands at 58 k-points) on 4 vCPUs (AMD EPYC).", "BoltzTraP2, band interpolation and Boltzmann transport (6 atoms, 4 bands, 113 irreducible k-points): 5 s on 4 vCPUs (Intel Xeon).", "BoltzTraP2, band interpolation and search for valleys (6 atoms, 4 bands, 113 irreducible k-points): 3 s on 4 vCPUs (Intel Xeon).", "Together these used 86 vCPU-minutes."]}}